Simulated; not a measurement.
{"material": "amorphous Si₄₉Al₁₇B₁₇Ca₁₇ oxide", "nominal_atomic_percent": {"Al": 6.39, "B": 6.39, "Ca": 6.39, "O": 62.41, "Si": 18.42}, "how_its_cells_were_made": "The learned potential PET-MAD-S 1.6 cooled 6 melts of about 99 atoms (starting temperature 4000 to 4500 K) at 110 to 120 K/ps, with its pressure corrected to DFT's, to 45% of their starting temperature, and then to 300 K in a few ps. VASP, in r²SCAN+rVV10 without spin, then relaxed each glass's atoms and volume at 0 K. Springs kept the hot anions from pairing. So fast a quench leaves more disorder than a real glass has, and the composition may really crystallise or unmix.", "caution": "Some of these results are doubtful; see the notes after them.", "cell": "Number 4 of 6. One cell's values scatter about the glass's.", "atoms_in_the_cell": {"Al": 6, "B": 6, "Ca": 6, "O": 62, "Si": 19}, "structure": {"method": "A learned potential's quench, last relaxed in r²SCAN+rVV10 by our DFT code.", "cubic_cell_side_angstrom": 11.007, "positions_angstrom": {"Al": [[2.01, 1.08, 6.45], [10.98, 5.59, 6.2], [10.33, 4.07, 9.97], [1.12, 5.98, 0.5], [8.11, 10.16, 4.72], [2.15, 4.03, 5.17]], "B": [[2.58, 10.3, 0.22], [1.63, 9.31, 5.94], [8.67, 8.3, 1.35], [5.75, 10.81, 3.33], [3.92, 2.13, 9.94], [7.98, 7.45, 3.79]], "Ca": [[6.63, 0.14, 10.58], [10.65, 2.73, 4.08], [9.85, 10.04, 10.21], [4.62, 10.11, 5.7], [7.05, 7.15, 6.58], [3.36, 6.72, 6.46]], "O": [[2.37, 9.74, 10.02], [8.4, 2.11, 6.98], [0.19, 6.11, 1.93], [3.75, 8.59, 2.13], [6.27, 0.61, 7.18], [3.77, 3.72, 2.4], [8.41, 4.67, 2.37], [9.09, 7.71, 9.4], [4.06, 8.13, 4.72], [0.72, 8.06, 9.03], [6.46, 7.47, 9.05], [5.27, 5.78, 7.05], [1.49, 8.16, 6.36], [1.11, 4.42, 3.75], [1.57, 10.53, 1.1], [8.63, 0.19, 0.7], [4.14, 2.83, 0.05], [6.49, 10.86, 4.42], [10.02, 3.52, 0.6], [5.29, 9.73, 9.62], [6.05, 4.21, 3.55], [5.29, 3.08, 7.01], [1.65, 5.18, 6.39], [8.57, 2.16, 2.41], [7.57, 8.42, 0.37], [10.78, 1.07, 2.14], [8.53, 10.58, 6.33], [6.01, 10.33, 2.03], [8.24, 7.64, 2.5], [8.79, 4.1, 9.19], [2.16, 7.28, 0.02], [0.95, 0.91, 7.82], [1.92, 10.51, 5.57], [1.99, 2.12, 1.39], [2.68, 1.82, 9.51], [8.24, 0.18, 8.91], [2.09, 4.55, 0.44], [5.33, 8.59, 7.1], [3.73, 0.96, 6.87], [10.91, 5.8, 10.09], [7.63, 5.86, 10.71], [3.77, 4.6, 4.84], [9.86, 8.72, 1.03], [7.5, 4.65, 6.89], [0.37, 1.02, 10.47], [9.05, 10.81, 3.45], [4.53, 6.23, 2.88], [5.0, 1.66, 9.22], [10.22, 6.44, 7.51], [7.64, 6.19, 4.34], [10.14, 4.01, 6.24], [7.87, 8.43, 4.74], [3.56, 7.78, 8.79], [4.34, 10.91, 3.41], [1.64, 2.36, 5.36], [2.08, 6.93, 3.53], [7.38, 3.33, 0.29], [10.69, 6.36, 4.63], [6.14, 4.3, 9.13], [3.83, 10.74, 0.63], [8.27, 3.55, 4.71], [0.5, 3.24, 9.06]], "Si": [[3.59, 7.48, 3.35], [4.52, 4.7, 3.43], [5.14, 8.48, 8.69], [8.62, 3.41, 1.36], [5.97, 4.46, 7.52], [5.05, 1.58, 7.58], [4.36, 10.05, 1.98], [0.92, 1.01, 1.02], [9.17, 0.64, 2.11], [0.71, 6.01, 3.43], [10.5, 6.97, 8.97], [7.46, 4.38, 10.05], [1.09, 1.78, 9.16], [2.23, 8.15, 9.71], [7.64, 7.37, 10.16], [7.93, 0.59, 7.41], [7.57, 4.66, 3.74], [2.96, 3.39, 1.06], [8.6, 3.57, 6.34]]}}, "density": {"method": "The volume that VASP's r²SCAN+rVV10 gave after the learned potential's quench.", "known_error": "It was 4% from the measured density (root mean square) in 45 oxide glasses and dense films.", "g_per_cm3": 2.48}, "thermal_conductivity": {"method": "Calculated by the harmonic theory of Allen and Feldman, in r²SCAN+rVV10 without spin, by our plane-wave PAW DFT code. That relaxed the cell's atoms again at its volume, to 0.003 eV/Å, and found its force constants by perturbation theory, at 500 eV and Γ. They were interpolated to 4×4×4 wavevectors, with the long-ranged forces of the Born charges. A mode's diffusivity sums its couplings to the others by the heat flux, and we gave that sum's delta function a Gaussian's standard deviation of 1.5 meV, which is four spacings of the lower half of the modes. The modes have Bose–Einstein statistics, and the structure is frozen at every temperature. Anharmonicity, the long free paths of sound waves, any electrons' heat and a film's interfaces are left out.", "known_error": "It usually reads low, and it failed its check on films. For about 55 bulk oxide glasses at room temperature, it gave a median 0.8 of the measured value, and 0.65 to 1.1 for eight in ten. About a quarter of those were measured as diffusivities, which we multiplied by our own heat capacities. For 19 oxide and nitride films the median was 0.8 too, but that range was 0.5 to 1.6, and it predicted the changes between one laboratory's films no better than assuming none. In–Zn and In–Ga–Zn oxides read 0.45 to 0.75, and no oxide of Hf or Zr could be checked. Other temperatures are nearly unchecked, and the cold values can be much lower still, as Si₃N₄'s was at 100 K.", "at_300_k_w_per_m_k": 0.794, "along_x_y_and_z_at_300_k_w_per_m_k": [0.782, 0.736, 0.863], "by_temperature_w_per_m_k": {"100 K": 0.415, "150 K": 0.565, "200 K": 0.667, "250 K": 0.739, "300 K": 0.794, "400 K": 0.867, "500 K": 0.913, "600 K": 0.943}}, "dielectric_response": {"method": "Perturbation theory in r²SCAN+rVV10 by our DFT code, on a shifted 2×2×2 mesh, with the ions' part from the harmonic modes at Γ. One soft mode can dominate that part in a cell.", "known_error": "These weren't themselves checked against measurements. In 356 oxide cells both constants were a median 2% above those of a method in VASP, whose static constant erred by about 25% against measured oxides. That one was 1.6 to 1.8 times too high for five of nine films with much La or Zr, and only 0.4 to 0.6 of the four highest measured constants, those of Nb₂O₅, SrTa₂O₆, LaLuO₃ and a bismuth borate.", "electronic_dielectric_constant": 2.39, "static_dielectric_constant": 6.05, "mean_born_charges_e": {"Al": 2.64, "B": 2.02, "Ca": 2.35, "O": -1.64, "Si": 3.15}}, "notes_on_the_results": {"caution": ["In this cell, as last relaxed in r²SCAN+rVV10 by our DFT code, boron has only two neighbours within 2 Å at 1 of 6 sites. The learned potential's fast quench often leaves such atoms, which a real glass needn't have. In r²SCAN+rVV10, cells with them typically have a harmonic mode at 1,800 to 2,100 cm⁻¹, which cells without them lack."]}, "run_times": ["r²SCAN+rVV10 relaxation, perturbation theory with a field and Allen–Feldman sums in our DFT code (99 atoms): 393 s on 16 vCPUs (AMD EPYC)."]}